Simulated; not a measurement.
{"formula": "C7H7BN2O", "space_group": "P2_1/c", "property": "band gap", "method": {"name": "HSE06, without phonons or spin–orbit coupling, but for the values that name the coupling", "program": "dft", "known_error": ""}, "notes": ["HSE06's band edges were sought on its k-mesh, at points where the ground state's bands lie at or near their edges, and where its own levels pointed to a narrower gap. So a place that symmetry doesn't fix is usually taken from those bands, and is only rough.", "Coordinates of k are in the reciprocal axes of the conventional cell."], "structure": {"cell": {"a": 7.396, "b": 7.226, "c": 12.182, "beta": 96.57}, "sites": [["C", "4e", 0.0956, 0.2013, 0.4105], ["C", "4e", 0.1082, 0.1878, 0.8175], ["C", "4e", 0.1628, 0.2356, 0.0139], ["C", "4e", 0.1951, 0.0181, 0.828], ["C", "4e", 0.2421, 0.059, 0.0261], ["C", "4e", 0.263, 0.5506, 0.4323], ["C", "4e", 0.3017, 0.5125, 0.6339], ["H", "4e", 0.0339, 0.0653, 0.4009], ["H", "4e", 0.0495, 0.2372, 0.7372], ["H", "4e", 0.1573, 0.1783, 0.5863], ["H", "4e", 0.2108, 0.5636, 0.2549], ["H", "4e", 0.2864, 0.0711, 0.2064], ["H", "4e", 0.4, 0.683, 0.8003], ["H", "4e", 0.4629, 0.5935, 0.094], ["B", "4e", 0.36, 0.7377, 0.4545], ["O", "4e", 0.4122, 0.6406, 0.8783], ["N", "4e", 0.3723, 0.6749, 0.6548], ["N", "4e", 0.3989, 0.7138, 0.0689]], "relaxed_in": "r²SCAN+rVV10", "starting_structure": "a measured one from the Crystallography Open Database"}, "values": {"band_gap_eV": 3.78, "gap_type": "indirect, but nearly direct", "valence_top_at": "Γ", "conduction_bottom_at": "near k = (0.28, 0, 0.35)", "least_direct_gap_eV": 3.8, "least_direct_gap_at": "Γ", "band_gap_with_spin_orbit_eV": 3.78}, "ground_state": {"method": "r²SCAN+rVV10", "program": "dft", "energy_above_hull_meV_per_atom": 239, "band_gap_eV": 3.03, "magnetic_order": "none"}, "notes_on_the_results": {"notes": ["Spin–orbit coupling doesn't change the gap in r²SCAN on this structure, and so is taken not to change HSE06's.", "The remaining notes are on the crystal's structure and ground state.", "Its volume ends 8% smaller than in the measured structure from which it began. The calculation leaves out thermal and zero-point expansion."]}, "run_times": {"this_property": ["HSE06 single point with band energies (72 atoms, 8 k-points, bands at 5 k-points): 55 s on 16 vCPUs (Intel Xeon).", "r²SCAN single point, 2 runs (72 atoms): 9 s (18 k-points) and 11 s (60 k-points) on 16 vCPUs.", "r²SCAN single point with band energies, 2 runs (72 atoms, 18 k-points): 29 s (bands at 21 k-points) and 30 s (bands at 67 k-points) on 16 vCPUs (Intel Xeon).", "r²SCAN+SOC single point with band energies (72 atoms, 18 k-points, with a search for the band edges over many further k-points): 2.3 min on 16 vCPUs (Intel Xeon).", "Together these used 73 vCPU-minutes.", "Of these, the runs added for a study of the band edges with spin–orbit coupling (methods run: r²SCAN, r²SCAN+SOC) used 58 vCPU-minutes.", "A calculation may also rest on runs that weren't added for it."]}}